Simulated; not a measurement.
{"material": "amorphous SiO₂/largely crystalline HfO₂ with an oxide layer of U", "family": "dipole layers between amorphous silica and largely crystalline hafnia", "design": {"dopant": "U", "codopant": null, "share": 50}, "added_cations_1e14_per_cm2": {"U": 7.26}, "method": "Learned potentials made this structure. NEP89 quenched the two films, and PET-MAD relaxed them, and then, with every mass set to 25 u, melted the middle of the stack at 5000 K, held it at 3200 K for 4.5 ps, cooled it to 1400 K in 9 ps and then to 100 K, and relaxed it. r²SCAN at 500 eV (PAW, Γ point, dipole correction) then relaxed it for up to 12 steps, towards 0.12 eV/Å. Atoms tagged 0 stayed where the potentials put them, and those tagged 2 moved as one body. The undoped stacks' and crystalline oxides' values were calculated beforehand in the DFT code, with the same PAW files. A threshold shift is the vacuum step of a blank, which is the same stack with a layer of HfO₂, less this stack's.", "check_against_measurements": "This method missed its check: for six elements, differences between mean shifts were 0.32 V off, where 0.25 was allowed and predicting no change gives 0.44. That supports a large change's direction, and not its size. The other quantities are unchecked. No measured shift was compared for U.", "limits": "There is no silicon channel, gate metal or fixed charge, and the layer was put at the interface by hand. The potentials have no explicit long-range electrostatics. PET-MAD's energies favour large dipoles more than r²SCAN's do, so it probably exaggerates differences between layers. The slab's free faces can set its gap. The melt's height is fixed by an assumed volume for each oxide, which the added thickness mostly repeats.", "note": "This is one small glass. Its step scatters from glass to glass by 0.6 to 1.2 V, depending on the layer, so only the mean of many is a prediction. A state's shares are as the DFT code divides it among the atoms, and another division would give other shares.", "zero_of_the_shifts": "The blank only adds HfO₂ to HfO₂, which should shift nothing, yet its vacuum step lies 0.26 ± 0.05 V from that of the stack with no layer, for an unknown cause. So the zero of these shifts is unsure by about that much, and those from the blank were mostly more negative than the measured ones.", "threshold_shift_of_all_cells_V": {"mean": -0.264, "standard_error": 0.067, "cells": 119, "mean_from_the_stack_with_no_layer": -0.005}, "r2SCAN": {"vacuum_step_hafnia_less_silica_eV": -0.348, "slab_gap_eV": 0.789, "highest_filled_state_shares": {"Si": 0.0, "O": 0.95, "Hf": 0.05, "U": 0.0}, "lowest_empty_state_shares": {"Si": 0.0, "O": 0.11, "Hf": 0.0, "U": 0.89}, "threshold_shift_V": -1.257, "largest_force_left_eV_per_angstrom": 0.103, "dopants": {"U": {"effective_coordination_number": 4.06, "oxygen_bond_angstrom": 1.98, "share_of_its_oxygens_on_Si": 0.18, "share_of_its_oxygens_on_Hf": 0.55}}, "Si_O_Si_bridges": 44, "oxygens_on_one_Si": 8, "O_O_bonds": 0}, "structure_from_the_learned_potentials": {"cell_angstrom": [10.5, 10.5, 31.0], "elements": "Si Si O O Si O O Si O Si Si Si O O O O Si Si O O O O Si O O O O O Si O Si O O O O O Si O Si O Si O O O O O O O O O Si O Si Si Si Si O Si O O O O O Si Si O O O O O O Si O Hf O Hf O O O O O O O O O Hf O Hf Hf O O O O O O Hf Hf O Hf Hf O O O O O O Hf Hf O Hf Hf Hf O O Hf O Hf O O Hf O Hf O O Hf Hf O Hf O O O O O O Hf O O O O Hf O Hf O O U U U O O O O U O U O O O O O O U O O O U O O O O O O O O U O O", "tags": "01100001000110100010110101011010010101101011100000010111000111101101010122212111112121121221121211112112222111212221222222221211222111221122111111111111111111111111111111111111", "positions_angstrom": [[4.136, 7.156, 6.485], [6.799, 9.683, 12.103], [2.333, 8.482, 17.579], [8.192, 3.64, 8.803], [0.783, 10.255, 6.137], [3.46, 0.611, 9.169], [5.888, 6.121, 8.704], [4.463, 6.093, 11.728], [10.328, 5.417, 8.082], [1.398, 2.364, 6.631], [1.23, 7.497, 6.056], [7.555, 5.555, 12.279], [7.717, 9.072, 10.918], [1.045, 3.868, 6.207], [2.55, 2.786, 10.167], [9.166, 0.664, 9.002], [3.33, 0.616, 7.562], [4.938, 7.411, 9.1], [6.015, 5.742, 11.867], [4.761, 0.127, 7.022], [7.666, 2.118, 10.885], [7.476, 4.909, 13.76], [5.347, 4.935, 7.682], [5.906, 0.425, 11.547], [4.253, 4.158, 8.591], [1.614, 2.566, 15.998], [7.31, 9.97, 7.238], [1.254, 6.844, 10.131], [8.909, 7.961, 10.958], [4.71, 5.647, 6.366], [8.57, 3.322, 10.328], [0.608, 2.029, 8.012], [0.932, 1.259, 5.502], [1.047, 0.638, 10.227], [3.703, 7.352, 8.044], [3.685, 4.87, 11.046], [5.804, 9.42, 7.306], [5.143, 2.689, 10.485], [2.171, 6.042, 13.79], [8.168, 1.87, 6.856], [10.474, 1.522, 9.409], [9.794, 10.191, 6.733], [5.322, 9.226, 16.448], [7.71, 10.152, 13.398], [1.718, 0.977, 18.333], [0.265, 6.257, 5.613], [1.03, 7.616, 7.686], [5.348, 8.243, 6.238], [2.071, 10.156, 7.155], [5.714, 8.797, 8.81], [7.937, 3.423, 7.23], [10.089, 2.783, 10.338], [8.584, 0.428, 7.48], [2.56, 1.182, 10.373], [3.915, 3.642, 10.068], [1.171, 7.718, 11.528], [6.418, 3.913, 7.053], [10.377, 4.962, 6.52], [2.784, 7.264, 5.628], [4.443, 7.324, 10.64], [10.296, 8.575, 11.508], [8.353, 4.596, 11.251], [10.139, 6.628, 17.008], [0.256, 6.779, 8.851], [6.189, 2.02, 11.49], [8.365, 6.935, 12.107], [2.973, 2.084, 6.932], [9.312, 7.356, 9.478], [0.846, 8.879, 5.286], [2.394, 8.735, 11.796], [8.918, 4.305, 6.275], [6.891, 3.427, 14.172], [3.708, 0.289, 25.65], [10.328, 7.287, 24.187], [6.194, 2.037, 23.886], [9.006, 8.198, 17.526], [6.192, 5.536, 23.894], [4.745, 7.328, 21.907], [5.696, 5.788, 19.949], [2.235, 4.123, 20.709], [7.351, 2.523, 21.399], [1.962, 6.658, 15.304], [0.943, 9.035, 23.894], [4.423, 3.594, 19.048], [0.94, 5.538, 23.9], [1.894, 7.617, 19.458], [4.209, 1.3, 17.155], [2.415, 2.038, 25.278], [9.231, 5.123, 18.229], [8.956, 3.786, 25.655], [8.917, 2.042, 23.691], [9.625, 4.088, 16.409], [8.757, 0.362, 20.198], [3.67, 2.044, 23.694], [2.336, 9.112, 20.65], [10.328, 3.787, 24.183], [6.549, 7.648, 19.725], [9.27, 1.648, 17.641], [5.468, 2.085, 21.159], [9.193, 1.966, 21.489], [6.193, 9.036, 23.891], [6.895, 0.771, 16.626], [8.106, 6.732, 18.7], [3.668, 9.035, 23.698], [3.706, 3.786, 25.653], [8.914, 5.536, 23.698], [2.414, 5.536, 25.283], [4.066, 9.179, 21.507], [0.964, 4.081, 18.232], [9.285, 9.109, 21.342], [2.414, 9.035, 25.282], [10.24, 0.443, 18.768], [8.956, 0.29, 25.645], [8.955, 7.287, 25.657], [7.663, 9.035, 25.279], [3.35, 6.259, 19.211], [10.331, 0.287, 24.178], [6.515, 3.786, 25.704], [3.665, 5.536, 23.696], [7.665, 2.038, 25.275], [3.705, 7.286, 25.651], [5.081, 0.288, 24.18], [6.518, 0.289, 25.704], [1.265, 3.785, 25.71], [3.932, 5.531, 21.209], [7.663, 5.536, 25.281], [7.488, 8.34, 21.224], [7.934, 2.592, 16.63], [1.268, 0.288, 25.705], [1.265, 7.289, 25.714], [6.515, 7.287, 25.707], [10.389, 3.63, 22.149], [5.132, 0.286, 22.051], [3.361, 1.578, 20.508], [5.077, 3.786, 24.179], [8.917, 9.033, 23.696], [3.371, 4.3, 16.608], [10.204, 8.858, 19.435], [0.943, 2.039, 23.891], [5.078, 7.285, 24.181], [2.583, 0.271, 14.886], [5.778, 10.432, 18.177], [7.322, 9.121, 18.412], [4.844, 3.881, 21.943], [1.199, 4.438, 16.191], [3.821, 2.121, 15.522], [1.574, 8.85, 15.864], [9.28, 4.544, 20.171], [5.107, 0.459, 14.371], [5.006, 9.049, 19.644], [5.581, 6.527, 17.216], [5.059, 4.999, 17.988], [2.043, 6.517, 21.401], [2.168, 2.587, 19.39], [6.122, 2.804, 12.887], [10.109, 7.303, 21.982], [7.388, 4.171, 17.821], [1.638, 4.536, 14.142], [5.944, 1.413, 19.367], [0.227, 2.034, 20.059], [0.274, 5.411, 21.242], [5.678, 8.793, 12.891], [3.189, 0.819, 11.821], [3.559, 2.778, 13.904], [3.544, 9.852, 13.183], [3.528, 8.516, 14.475], [8.133, 2.52, 14.651], [5.919, 3.383, 15.509], [7.991, 8.442, 15.766], [1.125, 6.63, 12.716], [0.729, 9.001, 14.311], [10.366, 9.631, 16.995], [3.674, 6.245, 13.143], [6.589, 9.669, 15.073], [10.146, 0.257, 22.163], [0.35, 6.327, 19.445]]}, "structure_after_r2SCAN": {"cell_angstrom": [10.5, 10.5, 31.0], "elements": "Si Si O O Si O O Si O Si Si Si O O O O Si Si O O O O Si O O O O O Si O Si O O O O O Si O Si O Si O O O O O O O O O Si O Si Si Si Si O Si O O O O O Si Si O O O O O O Si O Hf O Hf O O O O O O O O O Hf O Hf Hf O O O O O O Hf Hf O Hf Hf O O O O O O Hf Hf O Hf Hf Hf O O Hf O Hf O O Hf O Hf O O Hf Hf O Hf O O O O O O Hf O O O O Hf O Hf O O U U U O O O O U O U O O O O O O U O O O U O O O O O O O O U O O", "tags": "01100001000110100010110101011010010101101011100000010111000111101101010122212111112121121221121211112112222111212221222222221211222111221122111111111111111111111111111111111111", "positions_angstrom": [[4.136, 7.156, 6.485], [6.928, 9.722, 12.102], [2.718, 8.434, 17.529], [8.192, 3.64, 8.803], [0.783, 10.255, 6.137], [3.46, 0.611, 9.169], [5.888, 6.121, 8.704], [4.546, 6.07, 11.703], [10.328, 5.417, 8.082], [1.398, 2.364, 6.631], [1.23, 7.497, 6.056], [7.631, 5.557, 12.255], [7.829, 9.148, 10.894], [1.045, 3.868, 6.207], [2.583, 2.775, 10.186], [9.166, 0.664, 9.002], [3.33, 0.616, 7.562], [4.938, 7.411, 9.1], [6.084, 5.658, 11.822], [4.761, 0.127, 7.022], [7.698, 2.118, 10.852], [7.608, 4.968, 13.762], [5.347, 4.935, 7.682], [5.968, 0.458, 11.632], [4.253, 4.158, 8.591], [2.011, 2.485, 16.011], [7.31, 9.97, 7.238], [1.276, 6.84, 10.123], [8.977, 7.993, 10.954], [4.71, 5.647, 6.366], [8.614, 3.322, 10.312], [0.608, 2.029, 8.012], [0.932, 1.259, 5.502], [1.064, 0.626, 10.229], [3.703, 7.352, 8.044], [3.688, 4.906, 11.014], [5.804, 9.42, 7.306], [5.169, 2.746, 10.602], [2.302, 5.989, 13.746], [8.168, 1.87, 6.856], [10.489, 1.504, 9.405], [9.794, 10.191, 6.733], [5.651, 9.199, 16.514], [7.88, 10.152, 13.381], [2.178, 0.869, 18.37], [0.265, 6.257, 5.613], [1.03, 7.616, 7.686], [5.348, 8.243, 6.238], [2.071, 10.156, 7.155], [5.714, 8.797, 8.81], [7.937, 3.423, 7.23], [10.124, 2.777, 10.325], [8.584, 0.428, 7.48], [2.576, 1.171, 10.391], [3.935, 3.646, 10.08], [1.251, 7.692, 11.536], [6.418, 3.913, 7.053], [10.377, 4.962, 6.52], [2.784, 7.264, 5.628], [4.514, 7.334, 10.658], [10.373, 8.547, 11.544], [8.442, 4.594, 11.252], [10.492, 6.612, 17.027], [0.256, 6.779, 8.851], [6.263, 2.059, 11.544], [8.38, 6.968, 12.074], [2.973, 2.084, 6.932], [9.339, 7.386, 9.474], [0.846, 8.879, 5.286], [2.485, 8.698, 11.846], [8.918, 4.305, 6.275], [7.157, 3.456, 14.215], [4.365, 0.256, 25.634], [10.984, 7.254, 24.17], [6.851, 2.005, 23.87], [9.359, 8.175, 17.55], [6.848, 5.504, 23.877], [5.369, 7.326, 21.81], [6.198, 5.733, 19.904], [2.797, 4.081, 20.63], [7.926, 2.456, 21.395], [2.182, 6.617, 15.257], [1.599, 9.003, 23.878], [4.898, 3.601, 18.932], [1.597, 5.505, 23.883], [2.405, 7.63, 19.456], [4.571, 1.312, 17.192], [3.072, 2.005, 25.262], [9.622, 5.11, 18.284], [9.613, 3.753, 25.638], [9.574, 2.01, 23.674], [10.027, 4.048, 16.436], [9.284, 0.324, 20.248], [4.327, 2.012, 23.678], [2.839, 9.094, 20.672], [10.984, 3.754, 24.167], [6.994, 7.651, 19.84], [9.66, 1.588, 17.644], [6.049, 2.05, 21.17], [9.778, 1.936, 21.515], [6.849, 9.004, 23.875], [7.274, 0.719, 16.565], [8.534, 6.724, 18.775], [4.325, 9.002, 23.681], [4.362, 3.754, 25.636], [9.571, 5.503, 23.682], [3.07, 5.503, 25.267], [4.562, 9.169, 21.549], [1.368, 4.052, 18.219], [9.854, 9.081, 21.387], [3.07, 9.003, 25.265], [10.687, 0.405, 18.774], [9.613, 0.257, 25.628], [9.612, 7.254, 25.64], [8.32, 9.003, 25.263], [3.886, 6.28, 19.148], [10.988, 0.255, 24.161], [7.172, 3.753, 25.688], [4.322, 5.503, 23.68], [8.321, 2.005, 25.258], [4.362, 7.253, 25.635], [5.737, 0.255, 24.164], [7.174, 0.256, 25.688], [1.922, 3.753, 25.694], [4.503, 5.495, 21.214], [8.319, 5.503, 25.265], [8.056, 8.313, 21.257], [8.333, 2.56, 16.646], [1.924, 0.255, 25.688], [1.922, 7.256, 25.698], [7.171, 7.255, 25.69], [11.044, 3.582, 22.118], [5.707, 0.243, 22.021], [3.895, 1.566, 20.442], [5.734, 3.754, 24.163], [9.574, 9.0, 23.68], [3.667, 4.304, 16.567], [10.721, 8.822, 19.43], [1.6, 2.006, 23.875], [5.734, 7.252, 24.164], [2.805, 0.197, 14.758], [6.203, 10.418, 18.227], [7.742, 9.119, 18.473], [5.427, 3.852, 21.902], [1.566, 4.393, 16.208], [4.167, 2.106, 15.548], [1.866, 8.779, 15.86], [9.758, 4.549, 20.224], [5.344, 0.417, 14.41], [5.469, 9.066, 19.667], [6.085, 6.544, 17.183], [5.511, 5.039, 17.949], [2.635, 6.481, 21.387], [2.676, 2.528, 19.332], [6.356, 2.787, 12.97], [10.723, 7.285, 21.951], [7.819, 4.148, 17.837], [1.819, 4.48, 14.135], [6.463, 1.438, 19.336], [0.746, 2.035, 20.02], [0.838, 5.376, 21.228], [5.841, 8.772, 12.864], [3.218, 0.798, 11.833], [3.865, 2.772, 13.946], [3.755, 9.826, 13.143], [3.763, 8.473, 14.435], [8.452, 2.612, 14.656], [6.228, 3.387, 15.58], [8.296, 8.462, 15.8], [1.231, 6.569, 12.699], [0.908, 8.886, 14.374], [10.724, 9.6, 16.992], [3.804, 6.219, 13.135], [6.852, 9.626, 15.094], [10.785, 0.232, 22.133], [0.901, 6.282, 19.426]]}, "run_times": ["melt and quench of 2 cells with the learned potential PET-MAD, 64 runs (176 atoms): 2,322 to 5,152 s each on 4 vCPUs (AMD EPYC, Intel Xeon).", "r²SCAN relaxation, 127 runs (176 atoms): 468 to 9,899 s each on 16 vCPUs (AMD EPYC, Intel Xeon).", "HSE06 single point, 4 runs (176 atoms): 691 to 1,403 s each on 16 vCPUs (AMD EPYC, Intel Xeon)."]}